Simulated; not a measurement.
{"formula": "C13H11NO", "space_group": "P-1", "property": "relaxed structure and formation energy", "method": {"name": "r²SCAN+rVV10", "program": "dft", "known_error": "On molecular and organic crystals with hydrogen in our tests, none with a Hubbard U, it put 14 formation energies 0.1 eV per atom below their measured enthalpies, and made volumes 5% too small, on average. Its competing phases and elements may have used any of our builds. Put on one zero, their energies agreed within 0.13 meV per atom in nine of ten, but about one magnetic run in fifty ended in another state."}, "notes": ["The hull is built from a list of measured and predicted phases of these elements, in the same method. Most of those were relaxed by a learned potential and then loosely by DFT, which in a few left the potential's cell as it was.", "The formation energy leaves out zero-point energy, which matters with so much hydrogen, and in our tests those of compounds rich in N–H bonds lay 0.06 to 0.19 eV per atom below their measured enthalpies.", "The cohesive energy is relative to free atoms, and not to free molecules.", "An organic compound can lie far above the hull and still keep, since its bonds change only over high barriers.", "The groups are judged by their atoms' distances, and leave out bonds to metals.", "A label such as C1 counts that element's sites, in the structure's order.", "The formation energy is relative to graphite, H₂ molecules, O₂ molecules and N₂ molecules.", "Our list of phases has no other structure of this formula, so none was compared.", "In a crystal of molecules, the gap in r²SCAN+rVV10 was typically 35 to 45% narrower than by G₀W₀ in our tests."], "values": {"formation_energy_eV_per_atom": -0.098, "energy_above_hull_meV_per_atom": 158, "cohesive_energy_eV_per_atom": 5.23, "band_gap_eV": 3.33, "gap_is_direct": false, "least_direct_gap_eV": 3.42, "density_g_per_cm3": 1.43, "volume_Å3_per_atom": 8.79, "magnetic_order": "none", "covalent_groups_of_non_metals_per_formula_unit": {"C13H11NO": 1}, "dimensions_of_bonding": 0, "is_polar": false, "nearest_neighbours_Å": {"H–N": 1.02, "C–H": 1.08, "C–O": 1.23, "C–C": 1.39}, "neighbours": {"C1, C2, C3, C5, C6, C7, C8, C9, C10 and C13": "1 H at 1.08 to 1.09 Å and 2 C at 1.39 to 1.40 Å (C–C–C 119 to 121°)", "C4": "2 C at 1.40 Å and 1 N at 1.41 Å", "C11": "3 C (2 at 1.40 and 1 at 1.49 Å)", "C12": "1 O at 1.23 Å, 1 N at 1.36 Å and 1 C at 1.49 Å", "H1, H3, H4, H5, H6, H7, H8, H9, H10 and H11": "1 C at 1.08 to 1.09 Å", "H2": "1 N at 1.02 Å, facing 1 O at 2.17 Å (N–H···O 154°)", "O": "1 C at 1.23 Å", "N": "1 H at 1.02 Å and 2 C at 1.36 and 1.41 Å (C–N–C 127°)"}, "lowest_mixture_of_other_formulas": [{"formula": "C", "share_of_atoms": 0.442}, {"formula": "CH4", "space_group": "I-43m", "share_of_atoms": 0.288, "formation_energy_eV_per_atom": -0.258, "structure_is_from": "the Materials Project"}, {"formula": "NH3·H2O", "space_group": "Pbca", "share_of_atoms": 0.269, "formation_energy_eV_per_atom": -0.675}], "energy_above_that_mixture_meV_per_atom": 158}, "structure": {"cell": {"a": 5.334, "b": 7.477, "c": 12.247, "alpha": 72.1, "beta": 80.07, "gamma": 89.83}, "sites": [["C", "2i", 0.0257, 0.2223, 0.3883], ["C", "2i", 0.0769, 0.6814, 0.8049], ["C", "2i", 0.1354, 0.6916, 0.6882], ["C", "2i", 0.1463, 0.2441, 0.1532], ["C", "2i", 0.2085, 0.1801, 0.8145], ["C", "2i", 0.2171, 0.1833, 0.6998], ["C", "2i", 0.2472, 0.1479, 0.3461], ["C", "2i", 0.3099, 0.1586, 0.2293], ["C", "2i", 0.3736, 0.6476, 0.3562], ["C", "2i", 0.379, 0.6539, 0.2415], ["C", "2i", 0.4117, 0.2608, 0.8444], ["C", "2i", 0.4213, 0.2562, 0.9661], ["C", "2i", 0.425, 0.2702, 0.6143], ["H", "2i", 0.0218, 0.7885, 0.5202], ["H", "2i", 0.0331, 0.2707, 0.9973], ["H", "2i", 0.0453, 0.111, 0.8802], ["H", "2i", 0.0615, 0.1162, 0.678], ["H", "2i", 0.206, 0.6197, 0.8638], ["H", "2i", 0.2118, 0.578, 0.4226], ["H", "2i", 0.223, 0.5911, 0.2174], ["H", "2i", 0.308, 0.6309, 0.6581], ["H", "2i", 0.3736, 0.078, 0.4047], ["H", "2i", 0.4299, 0.2736, 0.5248], ["H", "2i", 0.4811, 0.0987, 0.1981], ["O", "2i", 0.374, 0.7409, 0.0006], ["N", "2i", 0.1902, 0.2512, 0.0354]], "relaxed_in": "r²SCAN+rVV10", "before_relaxation": {"source": "a measured one from the Crystallography Open Database", "space_group": "P-1", "cell": {"a": 5.352, "b": 7.971, "c": 12.471, "alpha": 73.23, "beta": 79.2, "gamma": 89.85}, "sites": [["C", "2i", 0.0276, 0.223, 0.3829], ["C", "2i", 0.0661, 0.6828, 0.8051], ["C", "2i", 0.1251, 0.692, 0.6911], ["C", "2i", 0.1474, 0.242, 0.1532], ["C", "2i", 0.2114, 0.1804, 0.8144], ["C", "2i", 0.2231, 0.1846, 0.7017], ["C", "2i", 0.2411, 0.1469, 0.3424], ["C", "2i", 0.3037, 0.155, 0.2277], ["C", "2i", 0.383, 0.6462, 0.3508], ["C", "2i", 0.3912, 0.6521, 0.2387], ["C", "2i", 0.4058, 0.2613, 0.8456], ["C", "2i", 0.4167, 0.2541, 0.9665], ["C", "2i", 0.4269, 0.2728, 0.6187], ["H", "2i", 0.0137, 0.7827, 0.5402], ["H", "2i", 0.072, 0.254, 0.995], ["H", "2i", 0.0727, 0.123, 0.8699], ["H", "2i", 0.0945, 0.1285, 0.6818], ["H", "2i", 0.1712, 0.6253, 0.854], ["H", "2i", 0.2466, 0.5865, 0.4067], ["H", "2i", 0.2598, 0.5977, 0.2194], ["H", "2i", 0.2696, 0.6403, 0.6639], ["H", "2i", 0.3446, 0.0895, 0.3922], ["H", "2i", 0.4351, 0.2771, 0.5428], ["H", "2i", 0.4483, 0.103, 0.2007], ["O", "2i", 0.3809, 0.7439, 0.0007], ["N", "2i", 0.1873, 0.2482, 0.0357]]}}, "measured": ["Measured at an unlisted temperature: a = 5.352 Å, b = 7.971 Å, c = 12.471 Å, α = 73.23°, β = 79.20° and γ = 89.85° (Wang et al., CrystEngComm, 2014; COD 7213703). The relaxed volume is 8.5% smaller. In the measured cell, the relaxed fractional coordinates put every atom but H within 0.08 Å of its measured place, and every H within 0.25 Å. A measured place of H is often rough, above all where it was found with X-rays, which hardly see H and put it too near the atom that it is bonded to."], "notes_on_the_results": {"notes": ["DFT reaches this structure both by itself and after a learned potential has taken the relaxation's first steps. No distortion of lower symmetry was looked for, except any that an order of spins or orbitals brings, so the crystal may be unstable against one.", "Its volume ends 8% smaller and its cell's b ends 6% shorter than in the measured structure from which it began. The calculation leaves out thermal and zero-point expansion.", "The strongest bonds, judged by their lengths, form separate C₁₃H₁₁ON groups, and the shortest contact between those is H–O at 2.17 Å. Between atoms other than H it is O–N at 3.11 Å.", "No moments survive from a start with parallel spins.", "The band gap is indirect, from Γ to the zone-boundary point k = (0.5, −0.5, 0). The least direct gap lies at the zone-boundary point k = (0, 0, 0.5). Here k is in the reciprocal axes of the conventional cell."]}, "run_times": {"relaxation_and_ground_state": ["The learned potential PET-MAD, first guess at the structure, which DFT may not use (52 atoms): 25 s on 4 vCPUs (Intel Xeon).", "r²SCAN+rVV10 single point, 2 runs (52 atoms, 24 k-points, spin-polarised): 9 to 13 s each on 16 vCPUs (AMD EPYC).", "r²SCAN+rVV10 relaxation, 5 runs (52 atoms): from 8 s (24 k-points, 2 steps) to 21 s (96 k-points, 2 steps) on 16 vCPUs (AMD EPYC), summing to 88 s.", "r²SCAN+rVV10 single point with band energies, 3 runs (52 atoms, 24 k-points): from 7 s (bands at 15 k-points) to 23 s (bands at 110 k-points) on 16 vCPUs (AMD EPYC), summing to 49 s.", "Together these used 44 vCPU-minutes."]}}